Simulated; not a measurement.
{"formula": "FrNaCdSe2", "space_group": "I-4m2", "property": "orbital make-up of the electronic states", "method": {"name": "r²SCAN+rVV10, with Löwdin's projections of the states", "program": "our DFT code", "known_error": "In our tests on 61 crystals, our DFT code and VASP agreed within 0.05 eV on a centre and 1 point on a share nine times in ten, but another choice of orbitals often changes a share by 10 to 60% of itself, and typically moves a centre by 0.1 eV, or by 0.3 for an early metal's d and 0.7 for a metal's p."}, "notes": ["Our DFT code projects the states on free atoms' orbitals, made orthogonal by Löwdin's method, and our own script averages over energy, so counts and shares are approximate.", "A shell's centre is the mean energy of the middle 80% of its filled states, over all its element's atoms, and its marks are the means around their 10% and 90% points. Its count includes its share of the bonds, so a formally empty shell has one too.", "In our tests against measurement (in arXiv:1505.05245 and arXiv:2007.11150), r²SCAN put the d states of Zn and Cd 1.6 to 3.2 eV too high.", "Energies are from the valence-band top, and states are counted down to −17 eV. A shell may have gaps between its marks, so its centre is a mean and needn't be a level. Weight in a distant band can pull a mark far out, and the centre too.", "The shares of the highest filled and the lowest empty state are means over any states that are degenerate with them. Those within 0.3 eV can differ, since a flatter band nearby can outweigh that state.", "These states are calculated without spin–orbit coupling, which would split Se 4p.", "The remaining notes are on the crystal's structure and ground state.", "Nearly all the compounds of Fr from which the hull is built are copies of like elements' compounds, so a missing competing phase is likelier than usual.", "The gap in r²SCAN+rVV10 is typically 20 to 30% too narrow, by our tests.", "With spin–orbit coupling a gap in r²SCAN+rVV10 is usually too narrow, so it needn't be nearer the real one than the gap without."], "caution": "Some of these results are doubtful; see the notes after them.", "structure": {"cell": {"a": 4.554, "c": 14.812}, "sites": [["Fr", "2a", 0, 0, 0], ["Na", "2c", 0, 0.5, 0.25], ["Cd", "2d", 0, 0.5, 0.75], ["Se", "4e", 0, 0, 0.3545]], "relaxed_in": "r²SCAN+rVV10", "starting_structure": "a guess, made by putting other elements into another crystal's structure, with its cell estimated from like compounds, by learned potentials and a fit to DFT's volumes"}, "values": {"filled_shells": {"Cd 4d": {"electrons_per_atom": 10.0, "centre_eV": -7.83, "lower_mark_eV": -8.0, "upper_mark_eV": -7.7}, "Se 4p": {"electrons_per_atom": 5.2, "centre_eV": -1.18, "lower_mark_eV": -3.0, "upper_mark_eV": -0.4}}, "shares_within_0.3_eV_of_the_valence_band_top_percent": {"Se 4p": 96, "Cd 4d": 2, "the rest": 2}, "shares_within_0.3_eV_of_the_conduction_band_bottom_percent": {"Se 4p": 21, "the rest": 79}, "shares_of_the_highest_filled_state_percent": {"Se 4p": 96, "Cd 4d": 2, "the rest": 2}, "shares_of_the_lowest_empty_state_percent": {"Se 4p": 16, "the rest": 84}}, "ground_state": {"method": "r²SCAN+rVV10", "program": "our DFT code", "energy_above_hull_meV_per_atom": 0, "magnetic_order": "none"}, "notes_on_the_results": {"notes": ["The rest of the states lies in shells that aren't named, such as most elements' outer s, or in no orbital, as between the atoms. At the conduction-band bottom it is so large that the named shells are a poor description. Most metals' empty p shells aren't projected on, so their neighbours' counts and shares take in part of that weight."]}, "run_times": {"this_property": ["Our DFT code, r²SCAN+rVV10 single point with density of states (5 atoms, 6×6×6 k-mesh, 13×13×13 k-mesh for the density of states): 23 s on 16 vCPUs (Intel Xeon)."]}}